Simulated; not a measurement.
{"property": "binding energies and charge levels of a defect pair", "host": "In₀.₅Ga₀.₅As, with In and Ga in alternate (001) planes (the real alloy is mostly random)", "formula": "InGaAs2", "space_group": "P-4m2", "defect": "Be on a site of Ga next to an interstitial H", "symbol": "Be_Ga–H_i", "method": "The defects' values and the gaps are calculated by DFT, and not measured. The main ones are the hybrid HSE06's, with r²SCAN's beside them where those were obtained. The program is the DFT code (and for some runs version 0.2.0), a plane-wave PAW code, at 420 eV, with one mean-value k-point in each supercell. In every functional the cell is held at r²SCAN's lattice, and the host's sites and the distances between them are r²SCAN's. At each charge r²SCAN relaxed many starts in the small cell (sites, bonds made or broken, spins and random moves), and the best of those in the main cell. HSE06 then relaxed the best few at the charges that might be stable, with further starts where a carrier might settle on one atom. In the main cell the lowest states' energies add r²SCAN's change from that k-point to a 2×2×2 mesh. Charged cells have Kumagai and Oba's correction (Phys. Rev. B 89, 195205), by our own code, with the static permittivity. Band edges are the perfect crystal's in the same functional, a hybrid's from a coarse mesh plus r²SCAN's change to a fine one, and they aren't shifted to the measured gap. As a check of the size, r²SCAN's lowest structures were relaxed again in the large cell. There is no spin–orbit coupling, dispersion term or vibrational energy. Each run's spin is collinear and fixed. Open shells with no net spin were tried only on dangling bonds in a covalent crystal, or where some moments had turned over by themselves. Holes on separate anions were mostly tried only with parallel spins, so their net spin is undecided.", "known_error": "Against 60 measured levels of pairs, most of them in Si and none a deep one in an oxide, this method's HSE06 missed by 0.09 eV on average and by at most 0.42, so close levels or spins may be in the wrong order, and 14 of the 60 came out metastable or at or beyond a band's edge. Against 18 measured binding energies HSE06 missed by 0.21 eV on average and by at most 0.74, nearly always binding too strongly. Other functionals' values weren't checked against measurements. Levels in wide-gap oxides and nitrides are probably less sure, since they move with the share of exact exchange. The large cell moved about 95% of r²SCAN's levels and bindings by 0.09 eV or less, though it tends to move a layered host's further. Searching 61 defects again, with three times the random moves, found a lower state in HSE06 for 5 of them, by 0.2 to 0.5 eV, and at 7 of 183 stable charges.", "definitions": "The two parts are nearest neighbours of their kinds of site, and an interstitial lies beside its partner or on an atom beside it. A binding energy is the separate parts' energy less the pair's, so it's positive where they attract. At a fixed charge the parts share it in the cheapest way that their counted states allow, which may leave a hole (h⁺) or an electron (e⁻) to the crystal. At a given Fermi level each has its own stable charge, and electrons come and go at that level. A neutral defect is the lowest of its neutral state and its charged ones with their carriers given to the crystal, at the band's edge or self-trapped. Each charge has the lowest sites, shape and spin that were found for it, so a level may join states on unlike sites. Levels are thermodynamic. Stable charges, structures and unlabelled values are HSE06's. A level at or just beyond an edge is of a localised state, and may lie inside the real gap, above all where HSE06's is too narrow. Another functional's values are for the same charges, from its own valence band, and may lie outside its own gap. They're left out where no such state was obtained in it, or its lowest isn't counted. A state isn't counted if a carrier has over 30% of its weight spread on the far half of the atoms, so shallow, hydrogen-like levels are missing, and such a donor or acceptor shows as charged across the gap. Nor is one in which the host breaks down at an extreme charge, by joining its anions with more holes than the parts bring or by further atoms leaving their sites, though most that have a milder charge's shape do count, as do most pairs with v_O at +2. Such states weren't searched in full. A state's energy is its cell's less the perfect cell's, with its electrons exchanged at the valence band's top and no reservoir for its atoms. Its nearest atoms are in Å from its middle. An atom's moment is the spin in its share of the cell, which can be a neighbour's dangling bond's. A small v is a vacancy.", "notes_with_values_in_HSE06_unless_they_name_another_method": [], "band_gap_eV": {"HSE06": 0.63, "r2SCAN": 0.29}, "binding_energies": {"at_fixed_charge": [{"reaction": "Be_Ga(-1) + H_i(+1) → Be_Ga–H_i(0)", "binding_eV": {"HSE06": 0.64, "r2SCAN": 0.62, "r2SCAN_in_the_large_cell": 0.61}}], "by_fermi_level_in_HSE06": [{"fermi_level": "the valence band's top", "reaction": "Be_Ga(-1) + H_i(+1) → Be_Ga–H_i(0)", "binding_eV": {"HSE06": 0.64}}, {"fermi_level": "mid-gap", "reaction": "Be_Ga(-1) + H_i(+1) → Be_Ga–H_i(0)", "binding_eV": {"HSE06": 0.64}}, {"fermi_level": "the conduction band's bottom", "reaction": "Be_Ga(-1) + H_i(+1) → Be_Ga–H_i(0)", "binding_eV": {"HSE06": 0.64}}], "between_neutral_defects_in_HSE06": {"binding_eV": {"HSE06": 1.26}, "with_their_carriers_in_the_crystal": ["Be_Ga(-1)", "H_i(+1)"]}}, "stable_charges_in_HSE06": [0], "charge_transition_levels": [], "parts_alone": {"Be_Ga": {"stable_charges_in_HSE06": [-1], "charge_transition_levels": []}, "H_i": {"stable_charges_in_HSE06": [1], "charge_transition_levels": []}}, "states": [{"method": "HSE06, with r²SCAN's change to the finer mesh in its energy", "charge": 0, "stable_for_fermi_levels_eV": [0.0, 0.63], "net_spin_μB": 0, "structure": "One Be lies 0.55 Å from a 4-fold site of Ga, with 1 H at 1.92 Å and 3 As at 2.23 to 2.25 Å. One H lies between the sites, with 1 As at 1.53 Å. Those two atoms are 1.92 Å apart.", "energy_eV": {"HSE06": 3675.728}, "of_which_Kumagai_Oba_correction_eV": 0, "nearest_atoms": ["Be 0.84 0.00 0.45", "H -0.84 0.00 -0.45", "As -2.04 0.00 -1.40", "As 2.42 0.00 -1.12", "As 0.40 -1.96 1.47", "As 0.41 1.96 1.47", "Ga -3.93 0.00 0.20", "In -1.72 2.17 -2.86", "In -1.72 -2.16 -2.86"], "next_state_found": {"method": "HSE06, with r²SCAN's change to the finer mesh in its energy", "higher_by_eV": {"HSE06": 0.27}, "net_spin_μB": 0, "structure": "One Be lies on a 4-fold site of Ga, with 4 As at 2.28 to 2.31 Å. One H lies between the sites, with 1 As at 1.54 Å. Those two atoms are 3.07 Å apart. Of the host's other atoms, these have drawn apart: Ga–As from 2.48 to 3.51 Å."}}], "search": {"charges_tried": [-2, -1, 0, 1, 2], "r2SCAN_relaxations_in_the_small_cell": 264, "r2SCAN_relaxations_in_the_main_cell": 21, "HSE06_relaxations": 3}, "host_crystal": {"lattice": "relaxed in r²SCAN", "primitive_cell_Å": ["4.1527 0.0000 0.0000", "0.0000 4.1527 0.0000", "0.0000 0.0000 5.9236"], "atoms_Å": ["In 0.0000 0.0000 0.0000", "Ga 2.0764 2.0764 2.9618", "As 0.0000 2.0764 1.5987", "As 2.0764 0.0000 4.3249"], "static_permittivity_in_r2SCAN_xx_yy_zz": [13.7, 13.7, 13.3], "supercells": {"small": {"atoms": 64, "nearest_image_Å": 11.7}, "main": {"atoms": 216, "nearest_image_Å": 17.6, "matrix": [[3, -3, 0], [3, 3, 0], [0, 0, 3]], "k_point": [0.23, -0.23, -0.25]}, "large": {"atoms": 408, "nearest_image_Å": 24.2}}}, "run_times": ["search of many r²SCAN relaxations, four at a time, in the small cell, 9 runs (64 to 65 atoms): 1,392 to 2,631 s each on 16 vCPUs (AMD EPYC).", "r²SCAN relaxation, in the main cell, 22 runs: 7 to 24 s each on one H100.", "HSE06 band edges, in the primitive cell (4 atoms): 13 s on 32 vCPUs (AMD EPYC).", "r²SCAN band edges, in the primitive cell, 2 runs (4 atoms): 5 to 14 s each on 32 vCPUs (AMD EPYC).", "HSE06 relaxation, in the main cell, 4 runs: 20 to 23 s each on one H100.", "r²SCAN single point, in the main cell on 2×2×2 k-points, 10 runs: 12 to 24 s each on one H100.", "r²SCAN single point, in the main cell, 2 runs: 6 s each on one H100.", "r²SCAN relaxation, in the large cell, 2 runs: 15 to 17 s each on one H100."]}